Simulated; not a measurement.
{"formula": "TlRuF5", "space_group": "C2/c", "property": "orbital make-up of the electronic states", "method": {"name": "r²SCAN, with Löwdin's projections of the states", "program": "our DFT code", "known_error": "In our tests on 61 crystals, our DFT code and VASP agreed within 0.05 eV on a centre and 1 point on a share nine times in ten, but another choice of orbitals often changes a share by 10 to 60% of itself, and typically moves a centre by 0.1 eV, or by 0.3 for an early metal's d and 0.7 for a metal's p."}, "notes": ["Our DFT code projects the states on free atoms' orbitals, made orthogonal by Löwdin's method, and our own script averages over energy, so counts and shares are approximate.", "A shell's centre is the mean energy of the middle 80% of its filled states, over all its element's atoms, and its marks are the means around their 10% and 90% points. Its count includes its share of the bonds, so a formally empty shell has one too.", "What a shell has below the lowest energy that is counted, as in the 2s bands of N, O and F, is left out, so its count can be short.", "Energies are from the valence-band top, and states are counted down to −12 eV, or −17 for Tl 6s. A shell may have gaps between its marks, so its centre is a mean and needn't be a level. Weight in a distant band can pull a mark far out, and the centre too.", "The shares of the highest filled and the lowest empty state are means over any states that are degenerate with them. Those within 0.3 eV can differ, since a flatter band nearby can outweigh that state.", "The rest of the states lies in shells that aren't named, such as most elements' outer s, or in no orbital, as between the atoms. Most metals' empty p shells aren't projected on, so their neighbours' counts and shares take in part of that weight.", "These states are calculated without spin–orbit coupling, which would split Tl 6p.", "The remaining notes are on the crystal's structure and ground state.", "The magnetic orders were compared without spin–orbit coupling, which is strong on Ru, and can change which is lowest.", "r²SCAN can choose the wrong magnetic order, or give one to a crystal that really has none."], "caution": "The crystal's structure or ground state is in some doubt; see the notes after the results.", "structure": {"cell": {"a": 7.913, "b": 7.737, "c": 7.468, "beta": 94.14}, "sites": [["Tl", "4e", 0, 0.5157, 0.25], ["Ru", "4a", 0, 0, 0], ["F", "4e", 0, -0.0895, 0.25], ["F", "8f", 0.0741, 0.2274, 0.0743], ["F", "8f", 0.2295, 0.061, 0.4936]], "relaxed_in": "r²SCAN", "starting_structure": "a calculated one from the Alexandria database"}, "values": {"filled_shells": {"Tl 6s": {"electrons_per_atom": 1.9, "centre_eV": -2.76, "lower_mark_eV": -5.9, "upper_mark_eV": -1.5}, "Tl 6p": {"electrons_per_atom": 0.4, "centre_eV": -4.56, "lower_mark_eV": -7.0, "upper_mark_eV": -1.6}, "Ru 4d": {"electrons_per_atom": 5.6, "centre_eV": -3.85, "lower_mark_eV": -7.3, "upper_mark_eV": -0.3}, "F 2p": {"electrons_per_atom": 5.5, "centre_eV": -4.71, "lower_mark_eV": -7.0, "upper_mark_eV": -2.7}}, "shares_within_0.3_eV_of_the_valence_band_top_percent": {"Ru 4d": 69, "F 2p": 27, "Tl 6s": 1, "Tl 6p": 1, "the rest": 2}, "shares_within_0.3_eV_of_the_conduction_band_bottom_percent": {"Ru 4d": 75, "F 2p": 22, "Tl 6p": 1, "the rest": 1}, "shares_of_the_highest_filled_state_percent": {"Ru 4d": 68, "F 2p": 29, "Tl 6s": 2, "the rest": 2}, "shares_of_the_lowest_empty_state_percent": {"Ru 4d": 76, "F 2p": 21, "Tl 6p": 2, "the rest": 1}}, "ground_state": {"method": "r²SCAN", "program": "our DFT code", "energy_above_hull_meV_per_atom": 12, "magnetic_order": "antiferromagnetic"}, "notes_on_the_results": {"notes": ["The remaining notes are on the crystal's structure and ground state.", "The crystal's relaxation moved far from the starting structure.", "Against the structure on which the magnetic orders were first compared, the lowest one's relaxation strains the crystal by up to 2.1% and shifts atoms by up to 0.07 Å.", "Without a U, the gap in r²SCAN of a compound with moments on an open d shell can be several times too narrow."]}, "run_times": {"this_property": ["Our DFT code, r²SCAN single point with density of states (28 atoms, 4×4×4 k-mesh, 392-point k-mesh for the density of states, spin-polarised): 96 s on 16 vCPUs (AMD EPYC)."]}}